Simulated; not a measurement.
{"formula": "Y2IrAuGa4", "space_group": "Amm2", "property": "Mössbauer parameters", "of": {"nucleus": "193Ir"}, "method": {"name": "r²SCAN", "program": "dft", "known_error": "These runs use's own PAW data, which differ from the ground state's."}, "notes": ["Spin–orbit coupling is left out, which can move the gradients at and beside Ir and Au. In our tests it moved some heavy elements' by next to nothing, and Bi's in Bi₂Se₃ by over half."], "structure": {"cell": {"a": 6.683, "b": 4.364, "c": 10.183}, "sites": [["Y", "2a", 0, 0, 0], ["Y", "2b", 0.5, 0, 0.1703], ["Ir", "2a", 0, 0, 0.2875], ["Au", "2b", 0.5, 0, 0.8799], ["Ga", "4c", 0.1914, 0, 0.7135], ["Ga", "4c", 0.298, 0, 0.4532]], "relaxed_in": "r²SCAN", "starting_structure": "a calculated one from the Open Quantum Materials Database"}, "values": {"sites": {"Ir": {"isomer_shift_mm_per_s": 0.04, "quadrupole_splitting_mm_per_s": 1.91, "Vzz_1e21_V_per_m2": 12.1, "asymmetry": 0.34, "Vzz_axis": "along a"}}}, "ground_state": {"method": "r²SCAN", "program": "dft", "energy_above_hull_meV_per_atom": 35, "magnetic_order": "none"}, "notes_on_the_results": {"notes": ["The parameters are for atoms at rest. Velocities are for the γ ray of 73 keV. The splitting has the sign of eQVzz, for the ground level's tabulated quadrupole moment Q of +751 mb (Stone, IAEA, INDC(NDS)-0833, 2021).", "By Löwdin's projections in the DFT code, Ir's d orbitals hold 8.09 electrons, and dxy + dx²−y² − (dxz + dyz)/2 − dz² is +0.10, with z along the axis of Vzz. These counts move charge from anions to cations, so they compare only between sites with like neighbours, and to about 0.03 electron. A positive imbalance makes Vzz more positive, but uneven p orbitals, which aren't counted, often outweigh it.", "The isomer shift is against Ir metal, from the density at the nucleus by a straight line that is fitted to the measured shifts of 7 sites. So few sites make the known error itself unsure, and five of them are complex ions, which we calculated in salts of our own choice."]}, "run_times": {"this_property": ["r²SCAN single point with electric field gradients (8 atoms, 2,560 k-points): 2.1 min on 4 vCPUs (Intel Xeon).", "r²SCAN single point with electric field gradients on a coarser k-mesh as a check (8 atoms, 1,344 k-points): 52 s on 4 vCPUs (Intel Xeon).", "r²SCAN single point (8 atoms, 600 k-points): 39 s on 4 vCPUs (AMD EPYC).", "Together these used 15 vCPU-minutes."]}}